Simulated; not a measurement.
{"formula": "RbSb2Po4", "space_group": "P-1", "property": "point defect", "of": {"defect": "interstitial H"}, "method": {"name": "r²SCAN+rVV10 supercell at one k-point, searched from several starting structures in PBEsol, corrected for its size, and set against HSE06's band edges", "program": "VASP 6.6.1, with our DFT code for the band edges and the permittivity, and pydefect 0.10.1 for the correction", "known_error": "Hydrogen's levels were 0.07 eV from measured ones on average in eight semiconductors; formation energies were 0.5 eV off for Schottky and Frenkel pairs, nearly all in halides, and a like calculation of neutral oxygen vacancies was 0.8 eV off."}, "notes": ["Charges from +1 to −1 were calculated, in a supercell of 56 atoms whose images lie 13.3 Å apart. There, at one mean-value k-point, away from Γ, VASP relaxed twelve defect structures with PBEsol, and then, with r²SCAN+rVV10, the best at each charge that the defect held. A relaxation stops, often at its first step in the second functional, once it is predicted to gain under 4 meV more in the first or 8 meV in the second, and that gain is counted. One that runs out of steps may have up to 50 meV left. The size correction (after Kumagai and Oba) uses a static permittivity of 23 to 80 by axis.", "H₂ is taken as no richer than at 1000 K and 1 bar, and all else is at 0 K.", "The remaining notes are on the crystal's structure and ground state.", "Nearly all the compounds of Po from which the hull is built are copies of like elements' compounds, so a missing competing phase is likelier than usual.", "The ground state's band edges weren't searched for again with spin–orbit coupling, so its gap with that may be too wide. The ground state's two gaps alone don't show whether spin–orbit coupling has inverted the bands.", "Without spin–orbit coupling, the gap in r²SCAN+rVV10 of a compound of Pb, Bi or Po can be far wider than the real one, as it is in PbTe and Bi₂Te₃."], "caution": "Some of these results are doubtful; see the notes after them.", "values": {"host_band_gap_eV": 0.51, "stable_charges": [1, -1], "further_charges_may_be_stable": true, "transition_levels": [{"charges": "+1/-1", "above_valence_band_eV": 0.42, "below_conduction_band_eV": 0.08}], "formation_energy_with_fermi_level_at_valence_band_top_eV": {"+1": 1.27, "-1": 2.12}, "formation_energy_with_fermi_level_in_mid_gap_eV": 1.53, "growth_for_these_energies": {"favours_the_defect": "most", "chemical_potentials_from_elements_at_0_K_eV": {"H": -0.71}, "in_equilibrium_with": ["H₂ gas at 1000 K and 1 bar"]}}, "structure": {"cell": {"a": 7.032, "b": 7.656, "c": 10.478, "alpha": 79.26, "beta": 83.03, "gamma": 74.39}, "sites": [["Rb", "2i", 0.1681, 0.1928, 0.0564], ["Sb", "2i", 0.1523, 0.2013, 0.5275], ["Sb", "2i", 0.4591, 0.6063, 0.6516], ["Po", "2i", 0.0883, 0.4925, 0.7103], ["Po", "2i", 0.2341, 0.8636, 0.3738], ["Po", "2i", 0.3374, 0.9441, 0.7648], ["Po", "2i", 0.3815, 0.6213, 0.0971]], "relaxed_in": "r²SCAN+rVV10", "starting_structure": "a guess, made by putting other elements into another crystal's structure, with its cell estimated from like compounds, by learned potentials and a fit to DFT's volumes"}, "ground_state": {"method": "r²SCAN+rVV10", "program": "our DFT code", "energy_above_hull_meV_per_atom": 18, "magnetic_order": "none"}, "notes_on_the_results": {"notes": ["Aligned by the mean electrostatic potential, HSE06's valence-band top lies 0.14 eV below r²SCAN+rVV10's, and its conduction-band bottom 0.06 eV above r²SCAN+rVV10's, whose gap is 0.30 eV with the supercell's settings. These values leave out spin–orbit coupling, which narrows the ground state's gap by 0.06 eV. Unless it is said below, a deep level stays put while those edges move, so its depth changes by that edge's shift.", "The level (+1/−1) takes more than one electron at once, but there the charge 0 lies 0.08 eV higher by a hydrogen-like estimate, so near that a negative U isn't shown.", "At a charge of +1, it has 1 Po at 1.80 Å. At a charge of −1, it has 2 Sb at 1.85 to 2.14 Å.", "The level (+1/−1) lies so near the conduction-band bottom that the charge −1 may not be stable. Only its likeliest places were calculated, so a lower one may have been missed. Only the nearest neighbours are listed, so longer bonds may be left out."]}, "run_times": {"this_property": ["Our DFT code, r²SCAN single point (14 atoms, 18 k-points): 34 s on 4 vCPUs (Intel Xeon).", "Our DFT code, r²SCAN single point (14 atoms, 90 k-points): 42 s on 16 vCPUs (Intel Xeon).", "Our DFT code, r²SCAN single point with band energies, 5 runs (14 atoms): from 12 s (40 k-points, bands at 4 k-points) to 89 s (48 k-points, bands at 146 k-points) on 16 vCPUs, summing to 3.1 min.", "Our DFT code, HSE06 single point with band energies (14 atoms, 24 k-points, bands at 9 k-points): 3.3 min on 32 vCPUs (AMD EPYC).", "Our DFT code, r²SCAN DFPT Γ-point phonons, permittivity and Born charges with their ground state (14 atoms, 90 k-points): 1.8 h on 32 vCPUs (Intel Xeon).", "Our DFT code, r²SCAN DFPT Γ-point phonons with their ground state (14 atoms, 315 k-points): 9.4 h on 16 vCPUs (Intel Xeon).", "pydefect, finite-size charge corrections, 12 runs: 2 to 3 s each on 4 vCPUs, summing to 25 s.", "Its runs, timed or not, include those on the perfect crystal, and any on an element, but not those behind its hull of competing phases."]}}